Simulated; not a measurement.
{"formula": "Zr2Au3Al", "space_group": "Fmmm", "property": "orbital make-up of the electronic states", "method": {"name": "r²SCAN, with Löwdin's projections of the states", "program": "our DFT code", "known_error": "In our tests on 61 crystals, our DFT code and VASP agreed within 0.05 eV on a centre and 1 point on a share nine times in ten, but another choice of orbitals often changes a share by 10 to 60% of itself, and typically moves a centre by 0.1 eV, or by 0.3 for an early metal's d and 0.7 for a metal's p."}, "notes": ["Our DFT code projects the states on free atoms' orbitals, made orthogonal by Löwdin's method, and our own script averages over energy, so counts and shares are approximate.", "A shell's centre is the mean energy of the middle 80% of its filled states, over all its element's atoms, and its marks are the means around their 10% and 90% points. Its count includes its share of the bonds, so a formally empty shell has one too.", "Energies are from the Fermi level, and states are counted down to −12 eV, or −17 for Zr 4d and Al 3p. A shell may have gaps between its marks, so its centre is a mean and needn't be a level. Weight in a distant band can pull a mark far out, and the centre too.", "Densities of states are of both spins, and are converged to about 5%, except beside narrow peaks and in dips. Those at the Fermi level are averaged over about 0.1 eV, so beside a steep edge they take in its tail.", "The rest of the states lies in shells that aren't named, such as most elements' outer s, or in no orbital, as between the atoms. Most metals' empty p shells aren't projected on, so their neighbours' counts and shares take in part of that weight.", "These states are calculated without spin–orbit coupling, which would split Au 5d."], "values": {"filled_shells": {"Zr 4d": {"electrons_per_atom": 3.2, "centre_eV": -2.35, "lower_mark_eV": -6.4, "upper_mark_eV": -0.4}, "Au 5d": {"electrons_per_atom": 9.5, "centre_eV": -5.34, "lower_mark_eV": -6.6, "upper_mark_eV": -3.7}, "Al 3p": {"electrons_per_atom": 2.6, "centre_eV": -3.4, "lower_mark_eV": -6.9, "upper_mark_eV": -0.7}}, "states_at_the_fermi_level_per_eV_per_atom": 0.52, "mean_states_per_eV_per_atom_in_ranges_from_the_fermi_level": {"−1.5 to 0 eV": 0.58, "−0.3 to 0 eV": 0.46, "0 to 0.3 eV": 0.59, "0 to 1.5 eV": 0.57}, "shares_at_the_fermi_level_percent": {"Zr 4d": 58, "Al 3p": 12, "Au 5d": 9, "the rest": 22}, "states_at_the_fermi_level_per_eV_per_atom_of_its_element": {"Zr 4d": 0.9, "Au 5d": 0.091, "Al 3p": 0.38}}, "structure": {"cell": {"a": 5.893, "b": 9.276, "c": 16.044}, "sites": [["Zr", "8f", 0.25, 0.25, 0.25], ["Zr", "8g", 0.2451, 0, 0], ["Au", "8i", 0, 0, 0.1708], ["Au", "16m", 0, 0.2389, 0.4138], ["Al", "8i", 0, 0, 0.3325]], "relaxed_in": "r²SCAN", "starting_structure": "a calculated one from the Alexandria database"}, "ground_state": {"method": "r²SCAN", "program": "our DFT code", "energy_above_hull_meV_per_atom": 35, "magnetic_order": "none"}, "notes_on_the_results": {"notes": ["Within 1.5 eV of the Fermi level the density of states, per eV and atom and averaged over about 0.1 eV, is highest (0.81) at +1.45 eV. Within 1.5 eV of the Fermi level it is lowest (0.45) at −0.20 eV."]}, "run_times": {"this_property": ["Our DFT code, r²SCAN single point with density of states (12 atoms, 8×8×8 k-mesh, 14×14×14 k-mesh for the density of states): 50 s on 16 vCPUs (AMD EPYC)."]}}